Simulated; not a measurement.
{"formula": "TiPtCuGa", "space_group": "F-43m", "property": "Bader charges", "method": {"name": "r²SCAN, with Bader's analysis of the density", "program": "our DFT code", "known_error": "In our tests on over 100 crystals, our DFT code's and VASP's mean charges of an element differed by 0.01 e in the median, and by about 0.3 e at most, in perchlorates, where our DFT code's match a calculation with all the electrons."}, "notes": ["A Bader charge is not an oxidation state: in a salt it's usually smaller, and in an alloy it also counts how the atoms share the space.", "Our own script averages the atoms' charges, and gives any maximum of the density on a bond between two like atoms of a non-metal or metalloid to those atoms.", "Electrons between the atoms, as in an electride, count as an atom's unless the density has a maximum there.", "The values leave out spin–orbit coupling."], "values": {"mean_charges_e": {"Ti": 1.5, "Pt": -1.63, "Cu": -0.19, "Ga": 0.33}, "mean_basin_volumes_Å3": {"Ti": 9.5, "Pt": 21.7, "Cu": 13.0, "Ga": 12.9}}, "structure": {"cell": {"a": 6.113}, "sites": [["Ti", "4a", 0, 0, 0], ["Pt", "4c", 0.25, 0.25, 0.25], ["Cu", "4d", 0.75, 0.75, 0.75], ["Ga", "4b", 0.5, 0.5, 0.5]], "relaxed_in": "r²SCAN", "starting_structure": "a calculated one from the Open Quantum Materials Database"}, "ground_state": {"method": "r²SCAN", "program": "our DFT code", "energy_above_hull_meV_per_atom": 48, "magnetic_order": "none"}, "run_times": {"this_property": ["Our DFT code, r²SCAN single point with Bader charges (4 atoms, 15×15×15 k-mesh): 15 s on 4 vCPUs (AMD EPYC)."]}}